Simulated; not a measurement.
{"property": "core-level binding energies and their shifts (XPS)", "surface": "α-cristobalite SiO₂(101) with 2.4 OSiMe₃ and 2.4 OH per nm²", "species": "tBuCOOH (pivalic acid), adsorbed whole. No atom of it is within bonding distance of the surface. It donates 1 hydrogen bond and accepts 1 hydrogen bond.", "structure_from": "r²SCAN+rVV10 in our DFT code relaxed it, after a search with a learned potential. It's the lowest structure found in which the adsorbate stays whole, but the search also met a lower product of a reaction. In that functional it lies at -0.73 eV from the clean slab and the free adsorbate.", "series": ["Core levels after adsorption of the carboxylic acids, RCOOH, on α-cristobalite SiO₂(101) with 2.4 OSiMe₃ and 2.4 OH per nm², changing the group R", "Core levels after adsorption of tBuCOOH on the metals, nitrides and oxides that meet in selective deposition, changing the surface"], "slab": "The slab was cut from the bulk crystal, with two sheets of tetrahedra. Its lowest layers are held at the bulk's places, and their cut bonds are capped with H. Its top was annealed with the learned potential PET-MAD-S 1.6, and r²SCAN+rVV10 then chose among several forms. SiMe₃ took the place of H in half of the silanols. Here its cell has 66 O, 36 Si, 58 H and 17 C in all, on 1.63 nm², which makes 0.61 of the added species per nm². The groups are crowded, and this is one of several ways to place them.", "definition": "A binding energy is the energy that takes one electron out of that atom's core shell, with the other electrons relaxed and the nuclei held, as in the main line of an X-ray photoelectron spectrum (XPS). It counts from the clean face's vacuum level, with the substrate's own lines held where they are on the clean face, as spectra are aligned in practice. A measured spectrum counts from the sample's Fermi level, and so lies several eV lower, so it's the distances between the lines here, the substrate's included, that compare with one. A shift is this line less the other, so that a positive one is a higher binding energy. Its initial-state part is the change in the depth of the shell's Kohn–Sham level without a hole, and its final-state part is the rest, which is negative where the hole is better screened. Satellites, multiplets and vibrations are left out.", "method": "Plane-wave PAW DFT in VASP 6.6.1, in r²SCAN, HSE06 and PBEsol, all on that one structure, with a cutoff of 450 eV, real-space projectors, Gaussian smearing of 0.05 eV, the Γ point, and the Coulomb kernel cut off across the vacuum. The PAW files are O, Si_GW, H and C. Each energy is the difference of two self-consistent total energies, with and without the hole (ΔSCF). The hole is spherical and has no spin, and the rest of the core is frozen. The runs have no spin. The electron leaves the slab. Our own classical correction turns the thin slab, with a hole in every cell, into a thick solid with one hole. It treats the hole as a charge in a layered dielectric (after Komsa and Pasquarello, Phys. Rev. Lett. 110, 095505, 2013), whose permittivity is the slab's own answer to a field in r²SCAN. With a hole the bands' fillings are held, with few or no empty bands, so VASP's warnings of too few bands and of their order are expected. The energy is minimised until a step gains under 3 meV, or for at most 16 steps (twice, if those still gain over 30), in PBEsol from the ground state's orbitals, and then in each other functional from the last one's. That aims at the state which grows out of the ground state, though where the hole pulls an empty level down, electrons can drift into it. Charges are Bader's, from critic2, and count the hole's own. They're only a rough guide to a shift, since a hole makes its atom's basin swell, and the border between two atoms of one element moves easily. So a species' gain of Bader electrons overstates what the hole draws from the slab, most of all where its atom is bonded to the surface. A bond here is a distance within about 0.4 Å of the sum of two covalent radii.", "scale": "The calculation gives only differences, so each functional is made to match one measured line of each element, which no shift depends on: O 1s at 539.9 eV in H2O gas (as given by Ozaki et al., 2016); C 1s at 290.84 eV in CH4 gas (as given by Wang and Chong, 2025); Si 2p3/2 at 107.1 eV in SiH4 gas (our estimate from the 107.3 eV that Ozaki et al., 2016 give for Si 2p, which we take for the doublet's centre).", "known_errors": "Our lab check was on OH, water and small molecules on oxides, half of them on TiO₂. r²SCAN missed 14 measured shifts between two lines of one element in one sample by 0.30 eV on average, or 11% of their mean size (HSE06 by 0.31 eV and PBEsol by 0.29 eV), and by 1.1 at most, and had the right sign in 14 of the 14 of 0.2 eV or more. It missed 4 distances between lines of unlike elements by 0.34 eV on average, or 0.16% (HSE06 by 0.26 eV and PBEsol by 0.53 eV), and by 0.5 at most. That met our own marks. It had no case like this one, with such a species on this sort of substrate, so these values' errors may be larger. On the molecules by which we chose the PAW files, r²SCAN's shifts differed on average from those of all-electron PySCF, whose whole core relaxes, by 0.03 eV for O (2%; 8 molecules; 0.05 eV in the final-state part alone), 0.05 eV for C (1%; 10 molecules; 0.03 eV in the final-state part alone) and 0.18 eV for Si (7%; 6 molecules; 0.11 eV in the final-state part alone). In tests on a few insulators and semiconductors, a line moved by 0.03 eV on average and 0.16 at most with the holes twice as far apart, at the same coverage (21 holes, in PBEsol); by 0.03 eV on average and 0.10 at most with a thicker slab (9 holes, in PBEsol); by 0.01 eV on average and 0.08 at most with a finer k-mesh (15 holes, in PBEsol); by 0.03 eV on average and 0.13 at most with a cutoff of 600 eV and exact projectors (9 holes, in r²SCAN). Between our thin slabs of one compound, the distance of the substrate's own lines from each other varies by up to about 0.4 eV (0.7 in SrTiO₃). No shift of a surface species from a free molecule was checked against measurements, and such a one also has the error of the face's vacuum level. The lines are for this coverage, and include the field of the species in the other cells. In three PBEsol tests outside metals, a quarter of the coverage moved a line by 0.14 to 0.37 eV, or 14 to 27% of the species' change to the vacuum level. A line also depends on its structure: bonds 0.02 Å shorter moved one molecule's Hf 4f by 0.22 eV.", "substrate": {"about": "Its own lines are of a hole on one atom near the clean slab's middle, which is only 7 Å under its outermost atoms, moved by their initial-state shifts to the mean of that element's atoms there.", "binding_energy_eV": {"Si 2p3/2": {"r²SCAN": 107.84, "HSE06": 107.87, "PBEsol": 107.58}, "O 1s": {"r²SCAN": 537.27, "HSE06": 537.23, "PBEsol": 537.22}}, "electronic_permittivity_in_the_slab's_middle_in_r²SCAN": 2.2, "change_of_the_vacuum_level_from_the_clean_face's_in_r²SCAN_eV": -0.15}, "lines": [{"line": "O 1s", "atom": "O1", "which_is": "O in tBuCOOH (which has no bond to the surface), bonded to C", "atoms_like_it_with_itself": 1, "bond_lengths_ang": {"C": [1.22]}, "hydrogen_bonds": ["accepted from O, 1.92 Å from the H"], "height_over_the_clean_face's_outermost_heavy_atom_ang": -1.1, "binding_energy_eV": {"r²SCAN": 536.92, "HSE06": 536.91, "PBEsol": 536.96}, "shifts": [{"from": "the substrate's own line", "eV": {"r²SCAN": -0.34, "HSE06": -0.31, "PBEsol": -0.26}, "initial-state_part_in_r²SCAN_eV": -0.21, "final-state_part_in_r²SCAN_eV": -0.13}, {"from": "free tBuCOOH's O bonded to C", "eV": {"r²SCAN": -0.92, "HSE06": -0.93, "PBEsol": -0.96}, "initial-state_part_in_r²SCAN_eV": 0.12, "final-state_part_in_r²SCAN_eV": -1.04}], "in_r²SCAN": {"bader_charge_without_and_with_the_hole_e": [-1.21, -0.69], "species'_gain_of_bader_electrons_with_the_hole": 0.09, "correction_for_the_hole's_images_already_included_eV": 2.28}}, {"line": "C 1s", "atom": "C2", "which_is": "C in tBuCOOH (which has no bond to the surface), bonded to 2 O and C", "atoms_like_it_with_itself": 1, "bond_lengths_ang": {"O": [1.22, 1.34], "C": [1.52]}, "height_over_the_clean_face's_outermost_heavy_atom_ang": -0.3, "binding_energy_eV": {"r²SCAN": 293.71, "HSE06": 293.97, "PBEsol": 293.58}, "shifts": [{"from": "free tBuCOOH's C bonded to 2 O and C", "eV": {"r²SCAN": -0.87, "HSE06": -0.86, "PBEsol": -0.93}, "initial-state_part_in_r²SCAN_eV": 0.1, "final-state_part_in_r²SCAN_eV": -0.97}], "in_r²SCAN": {"bader_charge_without_and_with_the_hole_e": [1.57, 0.46], "species'_gain_of_bader_electrons_with_the_hole": 0.09, "correction_for_the_hole's_images_already_included_eV": 2.3}}, {"line": "O 1s", "atom": "O3", "which_is": "O in tBuCOOH (which has no bond to the surface), bonded to H and C", "atoms_like_it_with_itself": 1, "bond_lengths_ang": {"H": [0.98], "C": [1.34]}, "hydrogen_bonds": ["donated to O, 1.82 Å from the H"], "height_over_the_clean_face's_outermost_heavy_atom_ang": -0.6, "binding_energy_eV": {"r²SCAN": 538.46, "HSE06": 538.47, "PBEsol": 538.41}, "shifts": [{"from": "the substrate's own line", "eV": {"r²SCAN": 1.2, "HSE06": 1.24, "PBEsol": 1.19}, "initial-state_part_in_r²SCAN_eV": 1.04, "final-state_part_in_r²SCAN_eV": 0.16}, {"from": "free tBuCOOH's O bonded to H and C", "eV": {"r²SCAN": -1.36, "HSE06": -1.36, "PBEsol": -1.42}, "initial-state_part_in_r²SCAN_eV": -0.23, "final-state_part_in_r²SCAN_eV": -1.13}], "in_r²SCAN": {"bader_charge_without_and_with_the_hole_e": [-1.24, -0.76], "species'_gain_of_bader_electrons_with_the_hole": 0.09, "correction_for_the_hole's_images_already_included_eV": 2.27}}, {"line": "C 1s", "atom": "C4", "which_is": "C in tBuCOOH (which has no bond to the surface), bonded to 4 C", "atoms_like_it_with_itself": 1, "bond_lengths_ang": {"C": [1.52, 1.53, 1.54, 1.54]}, "height_over_the_clean_face's_outermost_heavy_atom_ang": 1.2, "binding_energy_eV": {"r²SCAN": 290.54, "HSE06": 290.63, "PBEsol": 290.6}, "shifts": [{"from": "free tBuCOOH's C bonded to 4 C", "eV": {"r²SCAN": -0.76, "HSE06": -0.76, "PBEsol": -0.81}, "initial-state_part_in_r²SCAN_eV": -0.02, "final-state_part_in_r²SCAN_eV": -0.74}], "in_r²SCAN": {"bader_charge_without_and_with_the_hole_e": [0.07, -1.0], "species'_gain_of_bader_electrons_with_the_hole": 0.07, "correction_for_the_hole's_images_already_included_eV": 2.41}}, {"line": "C 1s", "atom": "C5", "which_is": "C in tBuCOOH (which has no bond to the surface), bonded to 3 H and C", "atoms_like_it_with_itself": 3, "bond_lengths_ang": {"H": [1.09, 1.09, 1.09], "C": [1.54]}, "height_over_the_clean_face's_outermost_heavy_atom_ang": 2.0, "binding_energy_eV": {"r²SCAN": 289.85, "HSE06": 289.89, "PBEsol": 289.82}, "shifts": [{"from": "free tBuCOOH's C bonded to 3 H and C", "eV": {"r²SCAN": -0.83, "HSE06": -0.83, "PBEsol": -0.88}, "initial-state_part_in_r²SCAN_eV": -0.12, "final-state_part_in_r²SCAN_eV": -0.71}], "in_r²SCAN": {"bader_charge_without_and_with_the_hole_e": [0.02, -1.09], "species'_gain_of_bader_electrons_with_the_hole": 0.07, "range_of_the_like_atoms'_initial-state_shifts_from_this_one_eV": [-0.14, 0.1], "correction_for_the_hole's_images_already_included_eV": 2.47}}], "agreement_of_the_functionals": {"shifts_whose_sign_they_agree_on": 7, "shifts_whose_sign_they_disagree_on": 0, "their_mean_span": "0.06 eV, or 6% of the shifts' mean size"}, "clean_face's_top_atoms'_binding_energies_in_r²SCAN_eV": ["C bonded to 3 H and Si, 0.0 Å deep: 289.00", "O bonded to H and Si, 3.3 Å deep: 537.76", "O bonded to 2 Si, 2.7 Å deep: 536.72", "C bonded to 3 H and Si, 0.8 Å deep: 288.84", "C bonded to 3 H and Si, 1.9 Å deep: 288.60"], "structure": {"about": "In Å, with z along the outward normal. The atoms with lines are numbered, and the rest of the species and the slab's nearest atoms follow.", "cell_ang": [[12.857, 0.0, 0.0], [-2.052, 12.692, 0.0], [0.0, 0.0, 25.0]], "atoms": ["O1 0.00 0.00 0.00", "C2 0.58 -0.70 0.81", "O3 1.57 -1.53 0.47", "C4 0.26 -0.73 2.30", "C5 1.54 -0.45 3.11", "C -0.81 0.32 2.61", "C -0.25 -2.13 2.66", "H 1.94 0.54 2.90", "H 2.31 -1.18 2.90", "H 1.30 -0.49 4.18", "H -1.05 0.29 3.67", "H -0.46 1.32 2.36", "H -1.72 0.13 2.04", "H 0.49 -2.89 2.44", "H -0.47 -2.16 3.73", "H -1.17 -2.36 2.12", "H 1.70 -1.46 -0.50", "O 1.42 -0.81 -2.18", "H 0.73 -0.26 -1.75", "H 1.58 1.77 1.03", "H -2.72 -3.65 1.06", "H 1.60 -4.31 0.94", "H -0.77 -2.88 -0.12", "H -3.23 -1.99 0.75", "H 3.47 0.36 0.85", "C -3.58 -2.99 1.02", "H 1.66 3.17 2.10", "H -1.07 2.96 0.10", "C 1.95 2.79 1.12", "H -0.18 -3.26 -1.73", "H -4.01 -2.93 2.03", "H 4.68 0.96 1.99", "H 4.81 -0.68 1.34", "H -1.23 -5.42 1.92", "H 3.04 2.77 1.06", "C 4.54 0.35 1.09", "Si 1.34 -1.35 -3.71", "C 1.53 -5.12 0.21", "C -0.82 -3.62 -0.92", "H -0.82 4.37 1.13", "H 2.18 -4.85 -0.62"]}, "run_times": ["the ground state of a slab in VASP, in PBEsol and then r²SCAN and then HSE06, with its answer to a field (177 atoms): 1,475 s on 16 vCPUs (Intel Xeon).", "a core hole of a slab in VASP, in PBEsol and then r²SCAN and then HSE06, 5 runs (177 atoms): 917 to 1,221 s each on 16 vCPUs (AMD EPYC, Intel Xeon)."]}